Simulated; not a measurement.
{"defect": "Hf in place of Si", "place": "1.7 Å into the amorphous Si₄O₅N₂ from interface 2, Si(001) under Si₄O₅N₂", "stack": "Si₄O₅N₂ on Si(001)", "series": ["an impurity on one Si site of amorphous Si₄O₅N₂ (at atom Si168) in a stack of Si₄O₅N₂ on Si(001), by its element"], "model": "The clean cell has 236 atoms and is 11.5 × 11.5 Å in the plane. It repeats 18 Å of Si and 11 Å of amorphous Si₄O₅N₂, with no vacuum. In the plane the Si has r²SCAN's lattice constant (a = 5.444 Å). The film is one small, fully bonded network of about 2.4 g/cm³, which stands in for the glass. The channel's atoms with one, two and three bonds to O or N number 4, 4 and 1 at interface 1, and 4, 5 and 3 at interface 2. The cell is one of 48 networks that were annealed by switching bonds under a model of springs, with six H atoms on chosen sorts of site. The learned potential PET-MAD relaxed the lowest, and r²SCAN chose among eight for a low energy, a clean gap, a small field in the channel and a usual density. The cell was aged until 47 anneals and pushes with PET-MAD proposed nothing that r²SCAN put 0.01 eV lower. r²SCAN then relaxed its atoms and its period. A real interface has many local structures, and this is only one.", "method": "Plane-wave PAW DFT in our DFT code, with waves that fade out about a cutoff of 510 eV and end at 561, the one k-point (¼, ¼, ¼) and 0.01 eV of Gaussian smearing. The meta-GGA r²SCAN and the screened hybrid HSE06 each relaxed all the atoms, at a fixed lattice. The learned potential PET-MAD, which knows no charge, relaxed 48 starts near this site and proposed 15 forms. Rough neutral single points, and then the relaxed states' orbitals, suggested which charges could be stable with the Fermi level between about -1.6 and 2.7 eV on HSE06's scale below. No charge past ±4 was tried, nor past ±2 in a cell that differs from the clean one only by an O atom or an added H. r²SCAN relaxed the likeliest forms, and some that were built by rule, with the charge 0 or −1. In each charge that it held, it also relaxed any new form among the lowest two that another learned potential found from those forms and 32 or more distortions. That search had two rounds, whose starts and forms are counted together, repeats included. The second had more and other distortions, and handed up to twice as many forms to r²SCAN. HSE06 relaxed the lowest of them and further starts, with the charge 0 or −1. Each charge's lowest state was then solved again, in every functional, with a free spin and a search for lower electronic states. A charge counts only if it stays at the defect. Its periodic images are removed by this study's own solution of Komsa and Pasquarello's model, with a Gaussian charge and a fitted dipole between layers of calculated permittivity, lined up at the far atoms. As a check, HSE06 relaxed each state again in a cell of twice the area, without that search. A layer's band edges are calculated apart, in the same functional on a k-mesh, and lined up by the potential at its inner atoms. They are the bulk material's, and lack a thin layer's confinement, though a monolayer's are those of the lone sheet. A crystal's have r²SCAN's shift from spin–orbit coupling, which nothing else has, and a glass's lie in the tails of its bands. No energy has vibrations or temperature.", "known_errors": "Against 10 measured levels of dangling bonds at Si and SiC under SiO₂, HSE06 was 0.58 eV off on average (28% of the gap). That failed our check, as it did no better between like cases than predicting no change. On Si its +1/0 levels were on average 0.31 eV too low (28%), and its 0/−1 levels 0.13 eV too high (12%). On SiC those of a C adatom over a second-layer C, which may not be the measured centre, were 2.01 eV too high (62%). Against 46 measured levels of main-group defects in bulk crystals, placed in the middle of such stacks' channels, HSE06 gave a value for 43, and was 0.13 eV off on average (7% of the gap). That missed our marks, but beat predicting no change between like cases. Against 24 measured levels of transition metals placed likewise, HSE06 was 0.18 eV off on average (13% of the gap). That passed our check. Against 9 measured levels in insulators, which are less surely assigned, HSE06 gave a value for 7, and was 0.54 eV off on average (8% of the insulator's calculated gap), mostly too low. That missed our marks, but beat predicting no change between like cases. Against 36 measured valence offsets at insulators, HSE06 was 0.73 eV off on average (36% of their size), mostly too low. That missed our marks, but beat predicting no change between like cases. HSE06's isotropic hyperfine couplings were a median of 22% from 9 measured ones. That missed our marks, but beat predicting no change between like cases. A 4×4 k-mesh moved r²SCAN's formation energies of seven defects by up to 0.03 eV (about 1%) in a stack on Si that is 12 Å wide, and a Si vacancy's by 0.18 eV (about 5%) in one of 11 Å. The search for forms had one round unless the method says two, and it can miss a lower one, above all in a glass. After one round, a harder search put some charge over 0.1 eV lower in r²SCAN in 18 of 70 random defects, by 0.55 eV on average (19% of those formation energies) and up to 1.3. After two, a third round did so in 8 of 50 others, by 0.47 eV on average (23% of those formation energies) and up to 1.0. A state with fewer than two unpaired electrons had our DFT code's light search for lower electronic states, and its standard one lowered none of 180 such states. In 139 defects, VASP's r²SCAN levels on the same structures differed by 0.02 eV on average (0.8% of the first layer's HSE06 gap).", "notes": ["None of the other charges that were tried gave HSE06 a deep level in that range. This cell can't show a shallow level.", "The defect may have further levels in its own layer's wider gap, since a charge whose orbital lies in the bands of Si can't be kept on it here."], "conventions": "Edges, levels and orbitals count from each functional's own valence edge of Si, where that layer comes nearest to the defect. A formation energy has the Fermi level there, and exchanges atoms with hcp Hf and Si. A solid element has its r²SCAN structure, a dense k-mesh, and no spin unless it's Cr, Mn, Fe, Co or Ni. A hybrid's energy for a metal is a doubtful zero, as the program often warned there of an unstable state, and its search lowered Co and Ni by 0.1 to 0.3 eV an atom. Atoms keep their numbers in the clean stack. The near atoms' places count from the defect's centre, with z across the layers. Each is at its periodic image nearest that, so a bond may cross the cell's edge. An IAO charge is an atom's charge in our DFT code's intrinsic atomic orbitals.", "the_site_in_the_clean_stack_in_HSE06": {"atoms": [{"atom": "Si168", "bonds_angstrom": ["O 1.595", "O 1.607", "O 1.609", "N 1.722"], "bond_angles_degrees": [102.7, 105.7, 108.7, 110.3, 113.8, 115.6], "iao_charge": 1.76}]}, "band_edges_eV": {"HSE06": {"Si": {"valence": 0.0, "conduction": 1.13}, "amorphous Si₄O₅N₂": {"valence": -2.26, "conduction": 3.74}}, "HISS": {"Si": {"valence": 0.0, "conduction": 1.41}, "amorphous Si₄O₅N₂": {"valence": -2.6, "conduction": 4.26}}, "TASK": {"Si": {"valence": 0.0, "conduction": 1.0}, "amorphous Si₄O₅N₂": {"valence": -2.18, "conduction": 4.44}}, "r²SCAN": {"Si": {"valence": 0.0, "conduction": 0.76}, "amorphous Si₄O₅N₂": {"valence": -1.86, "conduction": 3.18}}, "G₀W₀ from HSE06, in the bulk crystal, on HSE06's scale, with no like correction to the defect's levels": {"known_error": "G₀W₀'s edges aren't shown to be better than the hybrids'. It has no vertex terms or vibrations, its gap of Si is 1.41 eV, or 26% over the 1.12 measured at room temperature, and a start from r²SCAN made seven crystals' gaps 6 to 15% narrower.", "Si": {"valence": -0.55, "conduction": 0.86}}}, "lowest held charges as the Fermi level rises through the gap of Si": {"HSE06": ["0"], "HISS": ["0"], "TASK": ["0"], "r²SCAN": ["0"]}, "charge_states": [{"charge": "0", "formation_energy_eV": {"HSE06": -0.12, "HISS": -0.04, "r²SCAN": -0.18}, "in_HSE06": {"net_spin_moment_mu_B": 0, "atoms": [{"atom": "Hf237", "bonds_angstrom": {"O201": 1.888, "O225": 1.895, "O210": 1.929, "N133": 2.038}, "bond_angles_degrees": [91.1, 106.5, 111.2, 111.2, 114.3, 119.8], "iao_charge": 1.57}], "new_bonds_angstrom": {"N133–Hf237": 2.04, "O201–Hf237": 1.89, "O210–Hf237": 1.93, "O225–Hf237": 1.89}, "largest_move_of_a_host_atom_angstrom": {"within 5 Å": 0.67, "beyond": 0.35}, "included_correction_for_periodic_images_eV": 0.0, "near_atoms_angstrom": {"Hf237": [0.0, 0.0, 0.0], "O201": [-1.64, -0.22, 0.92], "O225": [0.96, -0.78, 1.44], "O210": [0.38, -1.08, -1.56], "N133": [0.47, 1.97, -0.21], "Si159": [1.82, 2.18, -1.21], "O228": [2.83, 0.99, -0.75], "Si152": [-0.54, -1.98, -2.5], "Si172": [-0.61, 3.18, 0.25], "Si1": [2.1, -0.46, 2.52], "Si7": [-2.47, -0.22, 2.3], "O236": [-1.79, -2.54, -1.63], "N123": [-2.19, 2.78, -0.24], "O235": [-1.46, 2.05, -2.72], "N143": [1.32, 2.06, -2.86], "Si181": [3.82, -0.15, -0.15], "N142": [3.54, -0.48, 1.55]}}, "change of HSE06's formation energy in a cell of twice the area, eV": -0.04, "higher_forms_without_the_electronic_search": {"r²SCAN": [{"eV_higher": 0.85, "net_spin_moment_mu_B": 0, "new_bonds_angstrom": {"Si1–Hf237": 2.63, "Si13–O225": 1.64, "N133–Hf237": 2.0, "O201–Hf237": 1.89, "O210–Hf237": 1.94}, "broken_bonds_angstrom": {"Si1–Si13": 3.13}}]}}], "charges_tried_and_not_held": {"HSE06": {"−1": "an electron lay in the stack's own empty states, wholly or in part"}, "r²SCAN": {"−1": "an electron lay in the stack's own empty states, wholly or in part"}}, "agreement_of_the_functionals": {"formation_energies_of_one_sign": "1 of 1"}, "run_times": ["r²SCAN relaxation in our DFT code, 8 runs (236 atoms): 60 to 604 s each on 16 vCPUs (AMD EPYC, AMD EPYC 9755, Intel Xeon, Intel Xeon 6975P-C).", "search of the defect's forms with the learned potential PET-MAD, 2 runs (236 atoms): 244 to 298 s each on 16 vCPUs (AMD EPYC).", "r²SCAN single point with a search for lower states in our DFT code, 2 runs (236 atoms): 93 to 495 s each on 16 vCPUs (AMD EPYC, Intel Xeon).", "r²SCAN rough single points on the proposed forms in our DFT code, 4 runs (236 atoms): 116 to 224 s each on 16 vCPUs (Intel Xeon).", "relaxations with a learned potential, and not DFT, 2 runs (236 atoms): 8 to 9 s each on one shared H100.", "HSE06 relaxation in our DFT code, 3 runs (236 atoms): 245 to 1,954 s each on 16 vCPUs (AMD EPYC, Intel Xeon, Intel Xeon 6975P-C).", "HSE06 single point with a search for lower states in our DFT code (236 atoms): 29 s on one H200.", "HSE06 single point with a search for lower states in our DFT code (236 atoms): 496 s on 32 vCPUs (AMD EPYC).", "HISS single point with a search for lower states in our DFT code (236 atoms): 822 s on 32 vCPUs (AMD EPYC).", "HISS single point with a search for lower states in our DFT code (236 atoms): 48 s on one H200.", "TASK single point with a search for lower states in our DFT code, 2 runs (236 atoms): 90 to 218 s each on 16 vCPUs (AMD EPYC, Intel Xeon 6975P-C).", "HSE06 relaxation in our DFT code (472 atoms): 36 s on one H200.", "HSE06 relaxation in our DFT code (472 atoms): 1,095 s on 32 vCPUs (Intel Xeon)."]}